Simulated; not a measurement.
{"series": "Quadrupole couplings: perfect cells of amorphous In–Ga–Zn oxide (In:Ga:Zn = 3:1:2)", "what_changes": "the cell, or the atom", "about": "These values are gathered from the members' own records, and the series may have further members that aren't given here. A pair of members is compared in the methods that have both. The methods disagree on it if two put it in opposite orders, each by more than any stated margin, and it's otherwise too close to tell if one is within that margin. Signs are counted likewise. A percentage is null where the mean size is within the margin. Agreement between methods doesn't show that they're right.", "quantities": [{"quantity": "the mean size of ¹¹⁵In's C_Q over a cell's atoms, in MHz", "methods_and_checks": ["Plane-wave PAW DFT in VASP 6.6.1, with the potentials In_d, Ga_d_GW, Zn, O and H, at 450 eV, in a periodic amorphous cell of about 72 metal atoms, made self-consistent at the one k-point (¼, ¼, ¼). Each run begins with a rough one in PBEsol, which in a charged cell gives a BRMIX warning, as it starts from neutral atoms. Every run is a single point at a structure that r²SCAN relaxed in our DFT code, in a cell that a learned potential had quenched. r²SCAN and LAK are meta-GGAs, and HSE06 is a screened hybrid. A quadrupole coupling, as NMR sees it, is C_Q = eQV_zz/h, where V_zz is the largest principal value in size of the electric field gradient at the nucleus, with the atoms at rest and no spin. η is that tensor's asymmetry, from 0 to 1, and near 1 the sign of C_Q means little. Q is 2.85783 for ²H, −25.58 for ¹⁷O, 772 for ¹¹⁵In, 107 for ⁷¹Ga and 122 for ⁶⁷Zn, in mb (Pyykkö, Mol. Phys. 116, 1328, 2018), the last good to 8%. The cores are frozen, so their polarisation is left out. Semicore r²SCAN frees the s and p shells under the metals' d shells, with their _sv_GW potentials at 520 eV. In, Ga and Zn count as bonded to O within 2.65, 2.35 and 2.5 Å, and to H within 2.45, 2.2 and 2.25, and H to O within 1.3. Against PySCF's r²SCAN with all electrons in 11 small molecules, the gradients at In, Ga and Zn were on average 10 to 12% too small with the usual potentials, and 2 to 4% with semicore ones, which free the next s and p shells. With either they were about 4% too small at O, and 3% too large at H. In four cells of amorphous InGaZnO₄, semicore potentials raised In's by 10%, Ga's by 9% and Zn's by 4%. No value here is corrected for that. In five defects' cells with the usual potentials, a cutoff of 600 eV or four k-points moved an element's in r²SCAN by under 1% on average. No larger cell was tried, and no second code has repeated a film. Against seven measured couplings of Zn, Ga and O in crystalline oxides and hydroxides, r²SCAN's median miss was 20%, which misses our bar of 15%, LAK's 20% and HSE06's 18%. r²SCAN's were 20 to 26% too small at three Ga, 43% at the one Zn, and up to 17% too large at three O. With semicore potentials, which we tried afterwards, its median miss was 18%. We found none at In or H, or in a film."], "members": [{"member": "cell 1", "r²SCAN": 215.0, "LAK": 213.0, "HSE06": 227.0, "semicore r²SCAN": 235.0}, {"member": "cell 2", "r²SCAN": 193.0, "LAK": 191.0, "HSE06": 204.0, "semicore r²SCAN": 209.0}, {"member": "cell 3", "r²SCAN": 197.0, "LAK": 195.0, "HSE06": 207.0, "semicore r²SCAN": 211.0}, {"member": "cell 4", "r²SCAN": 220.0, "LAK": 218.0, "HSE06": 232.0, "semicore r²SCAN": 240.0}, {"member": "cell 5", "r²SCAN": 196.0, "LAK": 194.0, "HSE06": 207.0, "semicore r²SCAN": 213.0}, {"member": "cell 6", "r²SCAN": 209.0, "LAK": 207.0, "HSE06": 220.0, "semicore r²SCAN": 225.0}, {"member": "cell 7", "r²SCAN": 216.0, "LAK": 215.0, "HSE06": 228.0, "semicore r²SCAN": 232.0}], "agreement": {"margin": 2.0, "all methods": {"on_each_member's_sign": {"agree": 7, "disagree": 0}, "on_each_pair's_order": {"agree": 18, "disagree": 0, "too_close_to_tell": 3}}, "LAK against r²SCAN": {"on_each_member's_sign": {"agree": 7, "disagree": 0}, "on_each_pair's_order": {"agree": 19, "disagree": 0, "too_close_to_tell": 2}, "mean_difference": -1.86, "mean_absolute_difference_as_percent_of_the_mean_size": 0.9, "mean_absolute_difference_in_changes_between_members_as_percent_of_their_mean_size": 2.2}, "HSE06 against r²SCAN": {"on_each_member's_sign": {"agree": 7, "disagree": 0}, "on_each_pair's_order": {"agree": 19, "disagree": 0, "too_close_to_tell": 2}, "mean_difference": 11.3, "mean_absolute_difference_as_percent_of_the_mean_size": 5.5, "mean_absolute_difference_in_changes_between_members_as_percent_of_their_mean_size": 6.5}, "semicore r²SCAN against r²SCAN": {"on_each_member's_sign": {"agree": 7, "disagree": 0}, "on_each_pair's_order": {"agree": 18, "disagree": 0, "too_close_to_tell": 3}, "mean_difference": 17.0, "mean_absolute_difference_as_percent_of_the_mean_size": 8.2, "mean_absolute_difference_in_changes_between_members_as_percent_of_their_mean_size": 19.4}}}, {"quantity": "the mean size of ⁷¹Ga's C_Q over a cell's atoms, in MHz", "methods_and_checks": ["Plane-wave PAW DFT in VASP 6.6.1, with the potentials In_d, Ga_d_GW, Zn, O and H, at 450 eV, in a periodic amorphous cell of about 72 metal atoms, made self-consistent at the one k-point (¼, ¼, ¼). Each run begins with a rough one in PBEsol, which in a charged cell gives a BRMIX warning, as it starts from neutral atoms. Every run is a single point at a structure that r²SCAN relaxed in our DFT code, in a cell that a learned potential had quenched. r²SCAN and LAK are meta-GGAs, and HSE06 is a screened hybrid. A quadrupole coupling, as NMR sees it, is C_Q = eQV_zz/h, where V_zz is the largest principal value in size of the electric field gradient at the nucleus, with the atoms at rest and no spin. η is that tensor's asymmetry, from 0 to 1, and near 1 the sign of C_Q means little. Q is 2.85783 for ²H, −25.58 for ¹⁷O, 772 for ¹¹⁵In, 107 for ⁷¹Ga and 122 for ⁶⁷Zn, in mb (Pyykkö, Mol. Phys. 116, 1328, 2018), the last good to 8%. The cores are frozen, so their polarisation is left out. Semicore r²SCAN frees the s and p shells under the metals' d shells, with their _sv_GW potentials at 520 eV. In, Ga and Zn count as bonded to O within 2.65, 2.35 and 2.5 Å, and to H within 2.45, 2.2 and 2.25, and H to O within 1.3. Against PySCF's r²SCAN with all electrons in 11 small molecules, the gradients at In, Ga and Zn were on average 10 to 12% too small with the usual potentials, and 2 to 4% with semicore ones, which free the next s and p shells. With either they were about 4% too small at O, and 3% too large at H. In four cells of amorphous InGaZnO₄, semicore potentials raised In's by 10%, Ga's by 9% and Zn's by 4%. No value here is corrected for that. In five defects' cells with the usual potentials, a cutoff of 600 eV or four k-points moved an element's in r²SCAN by under 1% on average. No larger cell was tried, and no second code has repeated a film. Against seven measured couplings of Zn, Ga and O in crystalline oxides and hydroxides, r²SCAN's median miss was 20%, which misses our bar of 15%, LAK's 20% and HSE06's 18%. r²SCAN's were 20 to 26% too small at three Ga, 43% at the one Zn, and up to 17% too large at three O. With semicore potentials, which we tried afterwards, its median miss was 18%. We found none at In or H, or in a film."], "members": [{"member": "cell 1", "r²SCAN": 15.3, "LAK": 15.3, "HSE06": 15.8, "semicore r²SCAN": 16.6}, {"member": "cell 2", "r²SCAN": 17.5, "LAK": 17.6, "HSE06": 18.1, "semicore r²SCAN": 18.9}, {"member": "cell 3", "r²SCAN": 12.5, "LAK": 12.5, "HSE06": 13.0, "semicore r²SCAN": 13.8}, {"member": "cell 4", "r²SCAN": 16.4, "LAK": 16.4, "HSE06": 17.0, "semicore r²SCAN": 17.8}, {"member": "cell 5", "r²SCAN": 17.8, "LAK": 17.8, "HSE06": 18.4, "semicore r²SCAN": 19.3}, {"member": "cell 6", "r²SCAN": 14.0, "LAK": 14.0, "HSE06": 14.6, "semicore r²SCAN": 15.2}, {"member": "cell 7", "r²SCAN": 14.8, "LAK": 14.9, "HSE06": 15.4, "semicore r²SCAN": 16.1}], "agreement": {"margin": 0.2, "all methods": {"on_each_member's_sign": {"agree": 7, "disagree": 0}, "on_each_pair's_order": {"agree": 20, "disagree": 0, "too_close_to_tell": 1}}, "LAK against r²SCAN": {"on_each_member's_sign": {"agree": 7, "disagree": 0}, "on_each_pair's_order": {"agree": 20, "disagree": 0, "too_close_to_tell": 1}, "mean_difference": 0.0286, "mean_absolute_difference_as_percent_of_the_mean_size": 0.2, "mean_absolute_difference_in_changes_between_members_as_percent_of_their_mean_size": 2.0}, "HSE06 against r²SCAN": {"on_each_member's_sign": {"agree": 7, "disagree": 0}, "on_each_pair's_order": {"agree": 21, "disagree": 0}, "mean_difference": 0.571, "mean_absolute_difference_as_percent_of_the_mean_size": 3.7, "mean_absolute_difference_in_changes_between_members_as_percent_of_their_mean_size": 2.0}, "semicore r²SCAN against r²SCAN": {"on_each_member's_sign": {"agree": 7, "disagree": 0}, "on_each_pair's_order": {"agree": 21, "disagree": 0}, "mean_difference": 1.34, "mean_absolute_difference_as_percent_of_the_mean_size": 8.7, "mean_absolute_difference_in_changes_between_members_as_percent_of_their_mean_size": 4.9}}}, {"quantity": "the mean size of ⁶⁷Zn's C_Q over a cell's atoms, in MHz", "methods_and_checks": ["Plane-wave PAW DFT in VASP 6.6.1, with the potentials In_d, Ga_d_GW, Zn, O and H, at 450 eV, in a periodic amorphous cell of about 72 metal atoms, made self-consistent at the one k-point (¼, ¼, ¼). Each run begins with a rough one in PBEsol, which in a charged cell gives a BRMIX warning, as it starts from neutral atoms. Every run is a single point at a structure that r²SCAN relaxed in our DFT code, in a cell that a learned potential had quenched. r²SCAN and LAK are meta-GGAs, and HSE06 is a screened hybrid. A quadrupole coupling, as NMR sees it, is C_Q = eQV_zz/h, where V_zz is the largest principal value in size of the electric field gradient at the nucleus, with the atoms at rest and no spin. η is that tensor's asymmetry, from 0 to 1, and near 1 the sign of C_Q means little. Q is 2.85783 for ²H, −25.58 for ¹⁷O, 772 for ¹¹⁵In, 107 for ⁷¹Ga and 122 for ⁶⁷Zn, in mb (Pyykkö, Mol. Phys. 116, 1328, 2018), the last good to 8%. The cores are frozen, so their polarisation is left out. Semicore r²SCAN frees the s and p shells under the metals' d shells, with their _sv_GW potentials at 520 eV. In, Ga and Zn count as bonded to O within 2.65, 2.35 and 2.5 Å, and to H within 2.45, 2.2 and 2.25, and H to O within 1.3. Against PySCF's r²SCAN with all electrons in 11 small molecules, the gradients at In, Ga and Zn were on average 10 to 12% too small with the usual potentials, and 2 to 4% with semicore ones, which free the next s and p shells. With either they were about 4% too small at O, and 3% too large at H. In four cells of amorphous InGaZnO₄, semicore potentials raised In's by 10%, Ga's by 9% and Zn's by 4%. No value here is corrected for that. In five defects' cells with the usual potentials, a cutoff of 600 eV or four k-points moved an element's in r²SCAN by under 1% on average. No larger cell was tried, and no second code has repeated a film. Against seven measured couplings of Zn, Ga and O in crystalline oxides and hydroxides, r²SCAN's median miss was 20%, which misses our bar of 15%, LAK's 20% and HSE06's 18%. r²SCAN's were 20 to 26% too small at three Ga, 43% at the one Zn, and up to 17% too large at three O. With semicore potentials, which we tried afterwards, its median miss was 18%. We found none at In or H, or in a film."], "members": [{"member": "cell 1", "r²SCAN": 18.9, "LAK": 19.3, "HSE06": 19.4, "semicore r²SCAN": 19.6}, {"member": "cell 2", "r²SCAN": 19.6, "LAK": 19.9, "HSE06": 20.2, "semicore r²SCAN": 20.2}, {"member": "cell 3", "r²SCAN": 23.9, "LAK": 24.4, "HSE06": 24.6, "semicore r²SCAN": 24.9}, {"member": "cell 4", "r²SCAN": 20.9, "LAK": 21.2, "HSE06": 21.3, "semicore r²SCAN": 21.3}, {"member": "cell 5", "r²SCAN": 19.5, "LAK": 19.8, "HSE06": 20.0, "semicore r²SCAN": 20.1}, {"member": "cell 6", "r²SCAN": 18.0, "LAK": 18.4, "HSE06": 18.6, "semicore r²SCAN": 18.7}, {"member": "cell 7", "r²SCAN": 20.8, "LAK": 21.2, "HSE06": 21.4, "semicore r²SCAN": 21.6}], "agreement": {"margin": 0.2, "all methods": {"on_each_member's_sign": {"agree": 7, "disagree": 0}, "on_each_pair's_order": {"agree": 19, "disagree": 0, "too_close_to_tell": 2}}, "LAK against r²SCAN": {"on_each_member's_sign": {"agree": 7, "disagree": 0}, "on_each_pair's_order": {"agree": 19, "disagree": 0, "too_close_to_tell": 2}, "mean_difference": 0.371, "mean_absolute_difference_as_percent_of_the_mean_size": 1.8, "mean_absolute_difference_in_changes_between_members_as_percent_of_their_mean_size": 3.9}, "HSE06 against r²SCAN": {"on_each_member's_sign": {"agree": 7, "disagree": 0}, "on_each_pair's_order": {"agree": 19, "disagree": 0, "too_close_to_tell": 2}, "mean_difference": 0.557, "mean_absolute_difference_as_percent_of_the_mean_size": 2.8, "mean_absolute_difference_in_changes_between_members_as_percent_of_their_mean_size": 5.2}, "semicore r²SCAN against r²SCAN": {"on_each_member's_sign": {"agree": 7, "disagree": 0}, "on_each_pair's_order": {"agree": 19, "disagree": 0, "too_close_to_tell": 2}, "mean_difference": 0.686, "mean_absolute_difference_as_percent_of_the_mean_size": 3.4, "mean_absolute_difference_in_changes_between_members_as_percent_of_their_mean_size": 10.0}}}, {"quantity": "the mean size of ¹⁷O's C_Q over a cell's atoms, in MHz", "methods_and_checks": ["Plane-wave PAW DFT in VASP 6.6.1, with the potentials In_d, Ga_d_GW, Zn, O and H, at 450 eV, in a periodic amorphous cell of about 72 metal atoms, made self-consistent at the one k-point (¼, ¼, ¼). Each run begins with a rough one in PBEsol, which in a charged cell gives a BRMIX warning, as it starts from neutral atoms. Every run is a single point at a structure that r²SCAN relaxed in our DFT code, in a cell that a learned potential had quenched. r²SCAN and LAK are meta-GGAs, and HSE06 is a screened hybrid. A quadrupole coupling, as NMR sees it, is C_Q = eQV_zz/h, where V_zz is the largest principal value in size of the electric field gradient at the nucleus, with the atoms at rest and no spin. η is that tensor's asymmetry, from 0 to 1, and near 1 the sign of C_Q means little. Q is 2.85783 for ²H, −25.58 for ¹⁷O, 772 for ¹¹⁵In, 107 for ⁷¹Ga and 122 for ⁶⁷Zn, in mb (Pyykkö, Mol. Phys. 116, 1328, 2018), the last good to 8%. The cores are frozen, so their polarisation is left out. Semicore r²SCAN frees the s and p shells under the metals' d shells, with their _sv_GW potentials at 520 eV. In, Ga and Zn count as bonded to O within 2.65, 2.35 and 2.5 Å, and to H within 2.45, 2.2 and 2.25, and H to O within 1.3. Against PySCF's r²SCAN with all electrons in 11 small molecules, the gradients at In, Ga and Zn were on average 10 to 12% too small with the usual potentials, and 2 to 4% with semicore ones, which free the next s and p shells. With either they were about 4% too small at O, and 3% too large at H. In four cells of amorphous InGaZnO₄, semicore potentials raised In's by 10%, Ga's by 9% and Zn's by 4%. No value here is corrected for that. In five defects' cells with the usual potentials, a cutoff of 600 eV or four k-points moved an element's in r²SCAN by under 1% on average. No larger cell was tried, and no second code has repeated a film. Against seven measured couplings of Zn, Ga and O in crystalline oxides and hydroxides, r²SCAN's median miss was 20%, which misses our bar of 15%, LAK's 20% and HSE06's 18%. r²SCAN's were 20 to 26% too small at three Ga, 43% at the one Zn, and up to 17% too large at three O. With semicore potentials, which we tried afterwards, its median miss was 18%. We found none at In or H, or in a film."], "members": [{"member": "cell 1", "r²SCAN": 3.37, "LAK": 3.15, "HSE06": 3.53, "semicore r²SCAN": 3.36}, {"member": "cell 2", "r²SCAN": 3.21, "LAK": 3.02, "HSE06": 3.36, "semicore r²SCAN": 3.21}, {"member": "cell 3", "r²SCAN": 3.2, "LAK": 2.98, "HSE06": 3.36, "semicore r²SCAN": 3.2}, {"member": "cell 4", "r²SCAN": 3.32, "LAK": 3.11, "HSE06": 3.48, "semicore r²SCAN": 3.32}, {"member": "cell 5", "r²SCAN": 3.49, "LAK": 3.26, "HSE06": 3.65, "semicore r²SCAN": 3.48}, {"member": "cell 6", "r²SCAN": 2.95, "LAK": 2.78, "HSE06": 3.09, "semicore r²SCAN": 2.95}, {"member": "cell 7", "r²SCAN": 3.07, "LAK": 2.88, "HSE06": 3.21, "semicore r²SCAN": 3.06}], "agreement": {"margin": 0.02, "all methods": {"on_each_member's_sign": {"agree": 7, "disagree": 0}, "on_each_pair's_order": {"agree": 20, "disagree": 0, "too_close_to_tell": 1}}, "LAK against r²SCAN": {"on_each_member's_sign": {"agree": 7, "disagree": 0}, "on_each_pair's_order": {"agree": 20, "disagree": 0, "too_close_to_tell": 1}, "mean_difference": -0.204, "mean_absolute_difference_as_percent_of_the_mean_size": 6.3, "mean_absolute_difference_in_changes_between_members_as_percent_of_their_mean_size": 11.5}, "HSE06 against r²SCAN": {"on_each_member's_sign": {"agree": 7, "disagree": 0}, "on_each_pair's_order": {"agree": 20, "disagree": 0, "too_close_to_tell": 1}, "mean_difference": 0.153, "mean_absolute_difference_as_percent_of_the_mean_size": 4.7, "mean_absolute_difference_in_changes_between_members_as_percent_of_their_mean_size": 4.7}, "semicore r²SCAN against r²SCAN": {"on_each_member's_sign": {"agree": 7, "disagree": 0}, "on_each_pair's_order": {"agree": 20, "disagree": 0, "too_close_to_tell": 1}, "mean_difference": -0.00429, "mean_absolute_difference_as_percent_of_the_mean_size": 0.1, "mean_absolute_difference_in_changes_between_members_as_percent_of_their_mean_size": 2.6}}}]}